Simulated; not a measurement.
{"formula": "PaFeAsN", "space_group": "P4/nmm", "property": "electric field gradients and quadrupole couplings", "method": {"name": "r²SCAN", "program": "dft", "known_error": "In our tests on 74 crystals, none a known magnet or with a U, 83 quadrupole couplings lay typically 10% from the measured ones, but small ones can be far off, and in four salts with nearly degenerate d orbitals Fe's Mössbauer splittings were mostly 1.6 to 3 times too large."}, "notes": ["The gradients are for atoms at rest. Vzz is the tensor's principal value of largest size. A coupling is the size of eQVzz/h, for the isotope's tabulated quadrupole moment Q (Stone, IAEA, INDC(NDS)-0833, 2021).", "Spin–orbit coupling is left out, which can move the gradients at and beside Pa. In our tests it moved some heavy elements' by next to nothing, and Bi's in Bi₂Se₃ by over half.", "The gradients are those of the magnetic state, whose order, uneven filling of the orbitals or slight distortion can give a site a gradient or an asymmetry that the structure's symmetry forbids. Where it makes a site's atoms differ, the largest is given. An NQR line leaves out the hyperfine field of that order, which would split it.", "The remaining notes are on the crystal's structure and ground state.", "Few compounds of Pa have been made, so a missing competing phase is likelier than usual.", "DFT can miss strong correlation in the 5f bands of protactinium, so the real states at the Fermi level may be quite different.", "In square sheets of Fe in tetrahedra, r²SCAN gives moments that are too large, and often a gap. Real crystals with such sheets are mostly metals, with smaller moments or, as in FeSe and LiFeAs, no magnetic order.", "r²SCAN can give a metal moments that are too large, or that the real one lacks, and can choose the wrong order."], "caution": "Some of these results are doubtful; see the notes after them.", "structure": {"origin_choice": 2, "cell": {"a": 3.833, "c": 8.631}, "sites": [["Pa", "2c", 0.25, 0.25, 0.3578], ["Fe", "2a", 0.75, 0.25, 0], ["As", "2c", 0.25, 0.25, 0.8157], ["N", "2b", 0.75, 0.25, 0.5]], "relaxed_in": "r²SCAN", "starting_structure": "a calculated one from the Alexandria database"}, "values": {"sites": {"Pa": {"Vzz_1e21_V_per_m2": null}, "Fe": {"Vzz_1e21_V_per_m2": 1.68, "asymmetry": 0.0}, "As": {"Vzz_1e21_V_per_m2": -0.17, "asymmetry": 0.0, "Vzz_axis": "along c", "isotope": "75As", "quadrupole_coupling_size_MHz": 1.31, "highest_NQR_line_MHz": 0.655}, "N": {"Vzz_1e21_V_per_m2": 0.39, "asymmetry": 0.0, "isotope": "14N", "quadrupole_coupling_size_MHz": 0.191, "highest_NQR_line_MHz": 0.143}}}, "ground_state": {"method": "r²SCAN", "program": "dft", "energy_above_hull_meV_per_atom": 0, "magnetic_order": "ferromagnetic", "kind_of_order_is_decided_in_this_method": false}, "notes_on_the_results": {"notes": ["In 10²¹ V/m², Vzz comes out as +14.9 (asymmetry 0.00) at Pa. That isn't given as a value, since the f shell may be partly filled, and this calculation can't be relied on for which of its orbitals are filled.", "At As, a coarser mesh of k-points changes the gradient by 7%.", "By Löwdin's projections, As's p orbital along the axis of Vzz holds 1.31 electrons, and the two across it 1.30 each on average. These counts move charge from anions to cations, so they compare only between sites with like neighbours, and to about 0.03 electron. In our tests an imbalance of under 0.2 electron followed the gradient poorly.", "At Fe and N, a coarser mesh of k-points may change the gradient by up to a quarter, or by 0.04 × 10²¹ V/m² where it is small.", "The remaining notes are on the crystal's structure and ground state.", "The magnetic order is undecided, since the lowest states are too close to rank with confidence."]}, "run_times": {"this_property": ["r²SCAN single point with electric field gradients, 2 runs (8 atoms, spin-polarised): 30 s (1,440 k-points) and 2.1 min (3,072 k-points) on 16 vCPUs (Intel Xeon).", "r²SCAN single point (8 atoms, 648 k-points, spin-polarised): 2.3 min on 4 vCPUs (Intel Xeon).", "Together these used 50 vCPU-minutes."]}}